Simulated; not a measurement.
{"formula": "Zr5Ga2Sn", "space_group": "I4/mcm", "property": "plasma frequency and Fermi velocity", "method": {"name": "r²SCAN", "program": "The DFT code and BoltzTraP2 26.3.1", "known_error": "In our tests on 28 metals, its plasma frequencies missed the measured ones by 13% in the median and were mostly too high, most of all in the magnets Fe and FeSn, at 1.7 and 2.6 times the measured."}, "notes": ["BoltzTraP2 interpolated the bands from 1183 irreducible k-points. The sums over the Fermi surface are at 300 K, without spin–orbit coupling. The plasma frequency is Drude's, unscreened. All electrons are taken to have one mean free path λ, which isn't calculated. Correlations that make electrons heavier are left out.", "These are the figures of the magnetic order that is given, and can change much with that order.", "The remaining notes are on the crystal's structure and ground state.", "r²SCAN can give a metal moments that are too large, or that the real one lacks, and can choose the wrong order."], "values": {"plasma_frequency_eV": 2.16, "rms_fermi_velocity_1e5_m_per_s": 2.35, "resistivity_times_mean_free_path_1e-16_ohm_m2": 28.8, "lowest_plasma_frequency_eV": 2.12, "highest_plasma_frequency_eV": 2.22, "resistivity_times_mean_free_path_along_best_axis_1e-16_ohm_m2": 27.2, "resistivity_times_mean_free_path_along_worst_axis_1e-16_ohm_m2": 29.6, "spin_polarisation_of_current_percent": 50}, "structure": {"cell": {"a": 7.28, "c": 12.849}, "sites": [["Zr", "4c", 0, 0, 0], ["Zr", "16l", 0.166, 0.666, 0.1458], ["Ga", "8h", 0.3696, 0.8696, 0], ["Sn", "4a", 0, 0, 0.25]], "relaxed_in": "r²SCAN", "starting_structure": "a calculated one from the Alexandria database"}, "ground_state": {"method": "r²SCAN", "program": "dft", "energy_above_hull_meV_per_atom": 19, "magnetic_order": "ferromagnetic"}, "notes_on_the_results": {"notes": ["The plasma frequency is 2.12 eV in the ab plane and 2.22 along c, with a root mean square of 2.16.", "The resistivity times λ is 29.6 × 10⁻¹⁶ Ω m² in the ab plane and 27.2 along c, with a harmonic mean of 28.8.", "The mean plasma frequency is 1.87 eV for the majority spin and 1.08 eV for the minority spin, which add in squares. In these sums the two spins have 0.30 and 0.39 states per eV and atom, with root-mean-square velocities of 3.09 and 1.56 × 10⁵ m/s. With one relaxation time, the current's spin polarisation is 50%, in favour of the majority spin."]}, "run_times": {"this_property": ["r²SCAN single point with band energies, 10 runs (16 atoms, 245 k-points, spin-polarised): from 21 s (bands at 30 k-points) to 1.9 min (bands at 592 k-points) on 16 vCPUs (AMD EPYC), summing to 12 min.", "BoltzTraP2, band interpolation and Boltzmann transport, 5 runs (16 atoms): from 5 s (20 bands, 30 irreducible k-points) to 17 s (22 bands, 1,183 irreducible k-points) on 4 vCPUs, summing to 39 s.", "Together these used 3.3 vCPU-hours."]}}